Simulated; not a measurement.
{"formula": "Sc5ZrRh4", "space_group": "P4/mmm", "property": "Bader charges", "method": {"name": "r²SCAN, with Bader's analysis of the density", "program": "our DFT code", "known_error": "In our tests on over 100 crystals, our DFT code's and VASP's mean charges of an element differed by 0.01 e in the median, and by about 0.3 e at most, in perchlorates, where our DFT code's match a calculation with all the electrons."}, "notes": ["Sites are numbered by element in the order of the structure's list, and are given only where an element's atoms differ by 0.05 e or more.", "A Bader charge is not an oxidation state: in a salt it's usually smaller, and in an alloy it also counts how the atoms share the space.", "Our own script averages the atoms' charges, and gives any maximum of the density on a bond between two like atoms of a non-metal or metalloid to those atoms.", "Electrons between the atoms, as in an electride, count as an atom's unless the density has a maximum there."], "caution": "The crystal's structure or ground state is in some doubt; see the notes after the results.", "values": {"mean_charges_e": {"Sc": 1.49, "Zr": -0.67, "Rh": -1.69}, "charges_of_unlike_sites_e": {"Sc1": 1.57, "Sc2": 1.57, "Sc3": 1.35, "Rh1": -1.58, "Rh2": -1.8}, "mean_basin_volumes_Å3": {"Sc": 10.9, "Zr": 29.4, "Rh": 24.0}}, "structure": {"cell": {"a": 3.219, "c": 17.353}, "sites": [["Sc", "1a", 0, 0, 0], ["Sc", "2g", 0, 0, 0.185], ["Sc", "2g", 0, 0, 0.3688], ["Zr", "1d", 0.5, 0.5, 0.5], ["Rh", "2h", 0.5, 0.5, 0.0925], ["Rh", "2h", 0.5, 0.5, 0.2774]], "relaxed_in": "r²SCAN", "starting_structure": "a calculated one from the Alexandria database"}, "ground_state": {"method": "r²SCAN", "program": "our DFT code", "energy_above_hull_meV_per_atom": 27, "magnetic_order": "antiferromagnetic"}, "notes_on_the_results": {"notes": ["The remaining notes are on the crystal's structure and ground state.", "Only some starts reach its moments, and DFT often gives such a metal moments that the real one lacks, so this one's may not be real."]}, "run_times": {"this_property": ["Our DFT code, r²SCAN single point with Bader charges, 2 runs (20 atoms, 256 k-points, spin-polarised): 52 to 56 s each on 16 vCPUs (AMD EPYC)."]}}